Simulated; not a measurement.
{"formula": "C26H28CdN4O8", "space_group": "P-1", "property": "surface energy and band edges", "of": {"face": "(0 1 0)", "termination": "H, with half a plane of H at 0.71 Å, CH at 1.07 Å, C2ON at 1.66 Å, CH (out of CH2) at 1.89 Å, H (out of CH2) at 2.42 Å, C at 2.84 Å, C at 2.94 Å, C at 3.08 Å, C at 3.31 Å, H at 3.39 Å, half a plane of H at 3.56 Å, CN at 3.88 Å and H at 4.99 Å beneath it as cut"}, "method": {"name": "r²SCAN+rVV10 on a slab, with HSE06 for the band edges that are marked so", "program": "dft", "known_error": "In our tests on ten faces, ionisation energies were on average 0.4 eV off in HSE06 and 0.8 in r²SCAN, and up to 1.1 and 1.7 too low (MgO), and seven faces' affinities 0.3 and 0.4 eV off on average, and up to 0.9 and 1.2; the surface energy is untested."}, "notes": ["Layers, chains or molecules can stay where the learned potential left them, with forces under the limit, so the outer atoms' moves are unsure.", "The cut isn't flat, but goes round some atoms.", "The cut breaks only hydrogen bonds, 2.5 H···O (1.88 Å) per nm², for the two new faces together.", "The slab is bare and stoichiometric. A learned potential (PET-OMat) chose its cut and starting positions, from which r²SCAN+rVV10 relaxed it, with its middle held. A reconstruction may have been missed.", "The remaining notes are on the crystal's structure and ground state.", "The gap in r²SCAN+rVV10 is typically 20 to 30% too narrow, by our tests."], "values": {"surface_energy_J_per_m2": 0.24, "ionisation_energy_eV": 4.6, "electron_affinity_eV": 1.68, "ionisation_energy_hse06_eV": 5.0, "electron_affinity_hse06_eV": 1.32, "gap_at_face_eV": 2.93, "tensile_surface_stress_averaged_over_directions_N_per_m": 0.0, "outer_atoms_move_out_from_slab_middle_A": {"H": 0.07}}, "structure": {"cell": {"a": 7.337, "b": 8.698, "c": 11.028, "alpha": 95.07, "beta": 102.85, "gamma": 112.11}, "sites": [["N", "2i", 0.127, 0.2812, 0.994], ["N", "2i", 0.2772, 0.5604, 0.0555], ["H", "2i", -0.0084, 0.312, 0.2058], ["H", "2i", 0.0677, 0.4636, 0.4196], ["H", "2i", 0.0963, 0.1387, 0.7437], ["H", "2i", 0.2493, 0.3401, 0.2643], ["H", "2i", 0.2154, 0.0852, 0.4226], ["H", "2i", 0.2391, 0.3252, 0.5982], ["H", "2i", 0.2292, 0.6837, 0.453], ["H", "2i", 0.3393, 0.5319, 0.4568], ["H", "2i", 0.3161, 0.9326, 1.002], ["H", "2i", 0.3264, 0.6761, 0.1119], ["H", "2i", 0.3553, 0.0151, 0.8831], ["H", "2i", 0.3533, 0.1019, 0.6546], ["H", "2i", 0.4105, 0.6347, 0.6684], ["H", "2i", 0.4477, 0.7691, 0.8847], ["Cd", "1a", 0, 0, 0], ["C", "2i", 0.1507, 0.3972, 0.2149], ["C", "2i", 0.1819, 0.4104, 0.0873], ["C", "2i", 0.1727, 0.2748, 0.7737], ["C", "2i", 0.1908, 0.3511, 0.8948], ["C", "2i", 0.2093, 0.5592, 0.4092], ["C", "2i", 0.2518, 0.38, 0.6936], ["C", "2i", 0.2869, 0.5282, 0.9329], ["C", "2i", 0.3399, 0.048, 0.4576], ["C", "2i", 0.3405, 0.9819, 0.2316], ["C", "2i", 0.3486, 0.5562, 0.733], ["C", "2i", 0.3697, 0.6335, 0.8539], ["C", "2i", 0.4152, 0.0562, 0.5861], ["C", "2i", 0.424, 0.9916, 0.3705], ["O", "2i", 0.2156, 0.0477, 0.2005], ["O", "2i", 0.2009, 0.5608, 0.2803], ["O", "2i", 0.2478, 0.9524, 0.9206], ["O", "2i", 0.402, 0.9096, 0.154]], "relaxed_in": "r²SCAN+rVV10", "starting_structure": "a measured one from the Crystallography Open Database", "slab": {"atoms": 201, "thickness_A": 23.7, "surface_cell": {"a": 7.34, "b": 11.03, "gamma": 77.1}}}, "ground_state": {"method": "r²SCAN+rVV10", "program": "dft", "energy_above_hull_meV_per_atom": 161, "magnetic_order": "none"}, "run_times": {"this_property": ["The learned potential PET-OMat, first guess at the structure, which DFT may not use (67 atoms): 51 s on 4 vCPUs (AMD EPYC).", "The learned potential PET-OMat, screening and relaxations of candidate slabs, 6 runs: from 9 s (at most 128 atoms) to 29 min (at most 200 atoms, 9 faces) on 16 vCPUs, summing to 46 min.", "r²SCAN+rVV10 relaxation in a fixed cell, 6 runs (cell with vacuum): from 94 s (134 atoms, 4 k-points, 12 steps) to 5.6 min (134 atoms, 6 k-points, 18 steps) on 16 vCPUs (Intel Xeon), summing to 18 min.", "r²SCAN+rVV10 single point, 12 runs: from 7 s (67 atoms, 24 k-points) to 81 s (201 atoms, 6 k-points, cell with vacuum) on 16 vCPUs, summing to 7.4 min.", "r²SCAN+rVV10 single point with band energies, 4 runs: from 18 s (67 atoms, 18 k-points, bands at 1 k-point) to 3.3 min (201 atoms, 6 k-points, bands at 17 k-points, cell with vacuum) on 16 vCPUs (Intel Xeon), summing to 9.2 min.", "HSE06 single point with band energies (67 atoms, 18 k-points, bands at 4 k-points): 38 s on 32 vCPUs (Intel Xeon).", "HSE06 single point, 3 runs (134 atoms, 4 k-points, cell with vacuum): 75 s to 4.2 min each on 16 vCPUs, summing to 7.7 min.", "Together these used 24 vCPU-hours.", "These runs were for 3 cuts of its faces together."]}}